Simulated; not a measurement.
{"formula": "Sr2LaSi6", "space_group": "P6/mmm", "property": "orbital make-up of the electronic states", "method": {"name": "r²SCAN, with Löwdin's projections of the states", "program": "our DFT code", "known_error": "In our tests on 61 crystals, our DFT code and VASP agreed within 0.05 eV on a centre and 1 point on a share nine times in ten, but another choice of orbitals often changes a share by 10 to 60% of itself, and typically moves a centre by 0.1 eV, or by 0.3 for an early metal's d and 0.7 for a metal's p."}, "notes": ["Our DFT code projects the states on free atoms' orbitals, made orthogonal by Löwdin's method, and our own script averages over energy, so counts and shares are approximate.", "A shell's centre is the mean energy of the middle 80% of its filled states, over all its element's atoms, and its marks are the means around their 10% and 90% points. Its count includes its share of the bonds, so a formally empty shell has one too.", "Energies are from the Fermi level, and states are counted down to −12 eV, or −17 for La 5d and Si 3p. A shell may have gaps between its marks, so its centre is a mean and needn't be a level. Weight in a distant band can pull a mark far out, and the centre too.", "Densities of states are of both spins, and are converged to about 5%, except beside narrow peaks and in dips. Those at the Fermi level are averaged over about 0.1 eV, so beside a steep edge they take in its tail.", "The rest of the states lies in shells that aren't named, such as most elements' outer s, or in no orbital, as between the atoms. Most metals' empty p shells aren't projected on, so their neighbours' counts and shares take in part of that weight.", "The empty d shell of Sr is projected on for the shares, and not for the counts.", "The d shells of Sr and La are wide enough to take in part of the neighbours' states, so their weight in the filled states and at the Fermi level can be too high.", "The f shell of La is empty in the free atom, so its count is mixed in from other states, and its weight in the filled states and at the Fermi level depends much on the projection."], "structure": {"cell": {"a": 7.139, "c": 4.569}, "sites": [["Sr", "2c", "1/3", "2/3", 0], ["La", "1a", 0, 0, 0], ["Si", "6k", 0.3315, 0, 0.5]], "relaxed_in": "r²SCAN", "starting_structure": "a calculated one from the Alexandria database"}, "values": {"filled_shells": {"La 5d": {"electrons_per_atom": 2.4, "centre_eV": -2.29, "lower_mark_eV": -8.0, "upper_mark_eV": -0.4}, "La 4f": {"electrons_per_atom": 0.2, "centre_eV": -1.24, "lower_mark_eV": -5.5, "upper_mark_eV": -0.1}, "Si 3p": {"electrons_per_atom": 3.1, "centre_eV": -3.78, "lower_mark_eV": -8.2, "upper_mark_eV": -1.0}}, "states_at_the_fermi_level_per_eV_per_atom": 0.53, "mean_states_per_eV_per_atom_in_ranges_from_the_fermi_level": {"−1.5 to 0 eV": 0.41, "−0.3 to 0 eV": 0.58, "0 to 0.3 eV": 0.44, "0 to 1.5 eV": 0.48}, "shares_at_the_fermi_level_percent": {"Si 3p": 42, "Sr 4d": 14, "La 5d": 9, "La 4f": 4, "the rest": 30}, "states_at_the_fermi_level_per_eV_per_atom_of_its_element": {"Sr 4d": 0.33, "La 5d": 0.44, "La 4f": 0.21, "Si 3p": 0.34}}, "ground_state": {"method": "r²SCAN", "program": "our DFT code", "energy_above_hull_meV_per_atom": 62, "magnetic_order": "none"}, "notes_on_the_results": {"notes": ["Within 1.5 eV of the Fermi level the density of states, per eV and atom and averaged over about 0.1 eV, is highest (0.68) at +1.45 eV. Within 1.5 eV of the Fermi level it is lowest (0.30) at −0.75 eV."]}, "run_times": {"this_property": ["Our DFT code, r²SCAN single point with density of states, 2 runs (9 atoms, 288 k-points, 1,815-point k-mesh for the density of states): 12 to 18 s each on 16 vCPUs (AMD EPYC).", "Of these, the runs added for the analysis of the shells (methods run: r²SCAN) used 3.2 vCPU-minutes.", "Of these, the runs added for the analysis of the Fermi level (methods run: r²SCAN) used 4.8 vCPU-minutes.", "A calculation may also rest on runs that weren't added for it."]}}